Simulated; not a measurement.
{"formula": "AuZn", "space_group": "I4_1/amd", "property": "relaxed structure and formation energy", "method": {"name": "r²SCAN", "program": "our DFT code", "known_error": "On alloys and other crystals with few anions or none in our tests, it missed measured formation enthalpies by 0.05 eV per atom and volumes by 1.5% on average. Its competing phases and elements may have used any of our builds. Put on one zero, their energies agreed within 0.13 meV per atom in nine of ten, but about one magnetic run in fifty ended in another state."}, "notes": ["A learned potential took the relaxation's first steps, and DFT finished it. No distortion of lower symmetry was looked for, except any that an order of spins or orbitals brings, so the crystal may be unstable against one.", "The values with spin–orbit coupling rest on a further run, with no atom moved. All the others leave it out. In our tests on six compounds, our DFT code and VASP differed by 0.01 eV per atom on average in the coupling's effect on the formation energy.", "The hull is built from a list of measured and predicted phases of these elements, in the same method. Most of those were relaxed by a learned potential and then loosely by DFT, which in a few left the potential's cell as it was.", "In our tests the cohesive energies of 22 transition metals missed by 0.4 eV per atom on average, and a compound carries its elements' errors in proportion.", "The states at the Fermi level are averaged over about 0.1 eV.", "The formation energy is relative to fcc Au and hcp Zn."], "structure": {"origin_choice": 2, "cell": {"a": 3.824, "c": 8.561}, "sites": [["Au", "4a", 0, 0.75, 0.125], ["Zn", "4b", 0, 0.25, 0.375]], "relaxed_in": "r²SCAN", "before_relaxation": {"source": "a calculated one from the Alexandria database", "space_group": "I4_1/amd", "origin_choice": 2, "cell": {"a": 3.892, "c": 8.592}, "sites": [["Au", "4a", 0, 0.75, 0.125], ["Zn", "4b", 0, 0.25, 0.375]]}}, "values": {"formation_energy_eV_per_atom": -0.22, "energy_above_hull_meV_per_atom": 12, "cohesive_energy_eV_per_atom": 2.67, "band_gap_eV": 0.0, "states_at_fermi_level_per_eV_per_atom": 0.18, "unenhanced_sommerfeld_coefficient_mJ_per_K2_per_mol_of_atoms": 0.41, "density_g_per_cm3": 13.92, "volume_Å3_per_atom": 15.65, "magnetic_order": "none", "formation_energy_with_spin_orbit_eV_per_atom": -0.234, "band_gap_with_spin_orbit_eV": 0.0, "states_at_fermi_level_with_spin_orbit_per_eV_per_atom": 0.18, "dimensions_of_bonding": 3, "is_polar": false, "nearest_neighbours_Å": {"Au–Zn": 2.7}, "neighbours": {"Au": "8 Zn (4 at 2.70 and 4 at 2.87 Å) and 4 Au at 2.87 Å [cuboctahedron]", "Zn": "8 Au (4 at 2.70 and 4 at 2.87 Å) and 4 Zn at 2.87 Å [cuboctahedron]"}, "lowest_mixture_of_other_formulas": [{"formula": "Au6Zn5", "space_group": "P6_3/mcm", "share_of_atoms": 0.688, "formation_energy_eV_per_atom": -0.199, "structure_is_by_analogy": true}, {"formula": "Au2Zn3", "space_group": "Cmcm", "share_of_atoms": 0.312, "formation_energy_eV_per_atom": -0.211, "structure_is_from": "Alexandria"}], "energy_above_that_mixture_meV_per_atom": -17}, "measured": ["Measured on AuZn (CsCl type, Pm-3m): band gap 0 eV (a metal, no gap).", "Measured on AuZn (Pm-3m): formation enthalpy -46.1 kJ/mol (298 K).", "Measured on AuZn (Pm-3m): formation enthalpy -46.1 kJ/mol, or -0.239 eV/atom (298 K).", "Measured on ZnAu (Pm-3m): volume 16.23 Å³/atom (diffraction).", "Measured on ZnAu (Pm-3m): volume 15.58 Å³/atom (diffraction)."], "notes_on_the_results": {"notes": ["The crystal lies 12 meV per atom above another structure of this formula, one built by analogy with a form of AuBe, in space group P2_13. That structure has a formation energy of −0.232 eV per atom and 15.9 Å³ per atom, and is listed with 8 atoms in its primitive cell. On its own mesh of k-points, that structure's gap is zero in r²SCAN.", "Another structure of this formula, a measured one (COD 1510322) in space group Pm-3m, lies 3 meV per atom below the crystal, which counts as a tie, and has nearly the same volume.", "No lower state came from starting with parallel spins."]}, "run_times": {"relaxation_and_ground_state": ["The learned potential PET-MAD, first guess at the structure, which DFT may not use (4 atoms): 11 s on 4 vCPUs (AMD EPYC).", "Our DFT code, r²SCAN single point, 4 runs (4 atoms): from 6 s (147 k-points, spin-polarised) to 8 s (512 k-points, spin-polarised, light settings) on 4 vCPUs (Intel Xeon), summing to 28 s.", "Our DFT code, r²SCAN relaxation (4 atoms, 600 k-points, 5 steps): 11 s on 4 vCPUs (Intel Xeon).", "Our DFT code, r²SCAN relaxation (4 atoms, 3,456 k-points, 4 steps): 6 s on 16 vCPUs (Intel Xeon).", "Our DFT code, r²SCAN single point with band energies (4 atoms, 800 k-points, bands at 278 k-points): 13 s on 4 vCPUs (Intel Xeon).", "Our DFT code, r²SCAN single point with density of states (4 atoms, 3,087 k-points): 19 s on 4 vCPUs (Intel Xeon).", "Our DFT code, r²SCAN+SOC single point with density of states (4 atoms, 3,087 k-points): 10 s on 16 vCPUs (AMD EPYC).", "Together these used 9.7 vCPU-minutes."]}}